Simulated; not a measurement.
{"fragment": "HCOOH", "formula": "CH2O2", "covered_by": "dmbd*, 2 in the cell, or 1.3 a nm²", "abbreviations": {"dmbd": "2,3-dimethylbutadiene, C6H10"}, "face": "Ru(0001)", "about": "Part of a network of reactions for the thermal atomic layer deposition of Ru on itself. The slab was cut from the crystal at rev-vdW-DF2's lattice (a = 2.711, c = 4.276 Å), and is 6.4 Å thick, with its lowest 50% of atoms held. In rev-vdW-DF2's tests of this slab with Cl, CO and an adatom, a finer k-mesh than the energies' moved an energy of adsorption by up to 0.01 eV (0.5%), a wider cell (where the site was the same) by 0.01 eV (0.6%), and more held layers by 0.07 eV (3.3%), where the percentages are of those energies' mean size.", "method": "Plane-wave PAW DFT in our DFT code. rev-vdW-DF2 made the structures and vibrations, from starts that learned potentials proposed, and r²SCAN+rVV10, optB88-vdW and RPBE are single points on those structures. optB88-vdW is close kin to rev-vdW-DF2, so their agreement shows little. RPBE has no dispersion, so it binds large fragments too weakly, to the slab and to each other. A star marks what is adsorbed. Energies are electronic, with no zero-point energy unless they say so. PET-MAD ran with D3 dispersion. The slab is Ru100, with its lowest 50 atoms held, in a cell of 1.59 nm² by 25 Å, with a dipole correction. Its k-mesh is 2×2 shifted for structures and 3×3 shifted for energies, which are extrapolated from a Gaussian smearing of 0.2 eV. Each energy had a search for lower electronic states. rev-vdW-DF2's also tested for a magnet, and the other methods have spin only where it found one. In a bond or a structure the slab's atoms are marked (s) and the layer's (l), and z is from the slab's highest atom under the layer alone. Atoms count as bonded within 1.22 times the sum of their covalent radii plus 0.1 Å, and hollows of different stacking aren't told apart. Wavenumbers are with the slab held still, so by the reduced mass the stretch of a bond to one of its atoms is too low, by up to about half where that atom is much the lighter. The layer is held still too, so the stretch of a heavy atom's bond to one of its light atoms can be several times too low. The layer's copies are spectators, and whatever the equation names is added to them. Every structure has that same count, which stay whole on the slab but are arranged anew, and its energy is taken against the layer alone, as its own search arranged it, which needn't be the lowest way. What is added can squeeze the spectators into the rest of a small cell, which can cost more than on a wide face at this coverage. Only a metal atom that is added, bare or in a complex, may bond to spectators, and not if one of its ligands is their like. Any other bond to one counts as another species, and so as another step. Whether such a layer would form, or last at a process's temperature, isn't tested here.", "the_layer_alone_in_rev-vdW-DF2": {"copies_by_their_bonds": {"C to 1 Ru (×2); C to 2 Ru; C to 3 Ru; H to 1 Ru (×2)": 1, "C to 1 Ru (×3); C to 3 Ru": 1}}, "known_errors": ["Against 9 binding energies of H, O and small molecules on Ru, Rh and Ir, derived from measurements, the mean absolute error was 0.33 eV (29% of the mean size) in rev-vdW-DF2, 0.49 (43%) in r²SCAN+rVV10, 0.33 (29%) in optB88-vdW and 0.29 (25%) in RPBE. In rev-vdW-DF2, all of them were too strong. RPBE's error is mostly that of NH₃ and two alkanes, which it binds too weakly or not at all. In rev-vdW-DF2, 7 differences between them of over 0.2 eV (0.61 on average) were 25% off, and 100% had the right sign. So rev-vdW-DF2 missed our pass mark (0.2 eV and 25%, with differences under 50% off and 85% right in sign). Trends between faces are barely tested. No measured case had a halogen, a precursor or a large ligand, or was on Mo or a compound.", "That check is of clean faces. Among spectators only two values were checked, water's binding among O on Ru and CO's barrier to burning among O on Rh (with 0.44 of a layer, against the measured 0.5), and the mean absolute error was 0.18 eV (20% of the mean size) in rev-vdW-DF2, 0.33 (37%) in r²SCAN+rVV10, 0.18 (21%) in optB88-vdW and 0.27 (30%) in RPBE. These are too few for a pass.", "A lower arrangement may exist. A fragment that is no step's reactant has seldom had such a start.", "Of 161 random states and tops on covered faces, a search twice as long from another seed found one lower by over 0.1 eV for 29 (18%), by 1.12 eV at most, and only a higher one for 25. It found one for 1 of the 2 that had none.", "In 14 random cases with no spin in the narrower cells, VASP's r²SCAN+rVV10 gave the saddles' heights over their two ends within 0.008 eV of this program's on average (1.0% of their mean size), and 0.04 eV at worst."], "search": "The learned potential PET-MAD relaxed 73 starts, and then 32 changes to the lowest. Some were set aside, as it broke up (5 starts). Another learned potential relaxed the lowest again. DFT relaxed 4 of the proposed structures.", "reaction": "HCOOH(g) → HCOOH*", "its_energy_eV": {"covered": {"rev-vdW-DF2": -0.82, "r²SCAN+rVV10": -0.98, "optB88-vdW": -0.79, "RPBE": -0.14, "range": "0.84 eV, 123% of their mean size (0.19 eV without RPBE)", "signs": "agree"}, "clean": {"rev-vdW-DF2": -0.84, "r²SCAN+rVV10": -1.02, "optB88-vdW": -0.86, "RPBE": -0.19}}, "rise_from_the_clean_face_eV": {"rev-vdW-DF2": 0.02, "r²SCAN+rVV10": 0.04, "optB88-vdW": 0.08, "RPBE": 0.05, "range": "0.06 eV, of values near zero (0.06 eV without RPBE)", "signs": "too near zero to tell"}, "in_rev-vdW-DF2": {"bonded": "O to 1 Ru", "bonded_on_the_clean_face": "O to 1 Ru", "bonds_to_the_slab_Å": {"O1–Ru(s)": [2.19]}, "own_bonds_Å": {"O1–C2": 1.24, "C2–H3": 1.1, "C2–O4": 1.31, "O4–H5": 1.03}, "bader_charge_e": -0.11, "bader_charges_e": {"O1": -1.15, "C2": 1.57, "H3": 0.08, "O4": -1.11, "H5": 0.5}, "work_function_eV": {"the_layer_alone": 4.05, "with_it": 3.87}, "wavenumbers_cm-1": "64 88 105 153 240 286 653 730 959 1142 1284 1354 1592 2561 2979", "to_the_nearest_spectators_Å": ["O1–H(l) 2.54", "C2–H(l) 4.19"], "structure_Å": "O1 0.00 0.00 2.13; C2 0.02 -0.84 3.04; H3 0.03 -0.51 4.09; O4 0.02 -2.14 2.92; H5 0.00 -2.41 1.92; Ru(s) -0.02 -0.19 -0.05; H(l) -1.05 2.29 1.75; H(l) 4.08 0.20 2.96"}, "notes": ["Some of the clean face's values are from a cell of another width."], "run_times": ["a search for a fragment's layers with the learned potential PET-MAD (212 atoms): 4,407 s on 16 vCPUs (AMD EPYC).", "anneals by molecular dynamics, and relaxations with a learned potential, and not DFT (132 atoms): 113 s on one shared H100.", "relaxations with a learned potential, and not DFT, 2 runs (132 to 137 atoms): 1 to 2 s each on one shared H100.", "rev-vdW-DF2 relaxation of a slab in our DFT code, 8 runs (132 to 137 atoms): 158 to 1,195 s each on 16 vCPUs (AMD EPYC, Intel Xeon).", "a run of our DFT code that needed more memory (132 atoms): 815 s on 16 vCPUs (AMD EPYC).", "rev-vdW-DF2 single point on a slab in our DFT code, with a search for lower electronic states (132 atoms): 463 s on 32 vCPUs (AMD EPYC).", "a search for a fragment's poses with the learned potential PET-MAD (105 atoms): 618 s on 16 vCPUs (AMD EPYC).", "a search for a fragment's poses among spectators with the learned potential PET-MAD (137 atoms): 531 s on 16 vCPUs (AMD EPYC).", "r²SCAN+rVV10 single point on a slab in our DFT code, with a search for lower electronic states, 2 runs (132 to 137 atoms): 349 to 1,392 s each on 16 vCPUs (AMD EPYC, Intel Xeon).", "optB88-vdW single point on a slab in our DFT code, with a search for lower electronic states, 2 runs (132 to 137 atoms): 102 to 130 s each on 16 vCPUs (AMD EPYC).", "RPBE single point on a slab in our DFT code, with a search for lower electronic states, 2 runs (132 to 137 atoms): 103 to 178 s each on 16 vCPUs (AMD EPYC, Intel Xeon).", "rev-vdW-DF2 single point on a slab in our DFT code, with a search for lower electronic states, 2 runs (132 to 137 atoms): 83 to 946 s each on 16 vCPUs (AMD EPYC).", "rev-vdW-DF2 force constants of an adsorbate by finite differences in our DFT code (137 atoms): 2,188 s on 16 vCPUs (Intel Xeon)."]}